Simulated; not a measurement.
{"formula": "BaMgMo2O8", "space_group": "P-3m1", "property": "lattice thermal conductivity", "of": {"temperature_K": 300}, "method": {"name": "harmonic phonons by finite displacements in r²SCAN", "program": "Our DFT code for the forces and phonopy 4.13 for the interpolation, with our own scripts for the force constants and sums", "known_error": "In our tests of r²SCAN, 11 of 136 crystals with a measured structure had an imaginary mode, and in 7 crystals whose lowest mode was at 20i to 73i cm⁻¹, VASP's lay within 9 cm⁻¹ of it."}, "notes": ["The remaining notes are on the crystal's structure and ground state.", "In a wide-gap oxide of Ti, V, Nb, Ta, Mo or W, the gap in r²SCAN is typically 0 to 15% below the measured edge of absorption, by our tests."], "caution": "Some of these results are doubtful; see the notes after them.", "structure": {"cell": {"a": 5.715, "c": 7.141}, "sites": [["Ba", "1a", 0, 0, 0], ["Mg", "1b", 0, 0, 0.5], ["Mo", "2d", "1/3", "2/3", 0.247], ["O", "2d", "1/3", "2/3", 0.0018], ["O", "6i", 0.1626, 0.8374, 0.3199]], "relaxed_in": "r²SCAN", "starting_structure": "a calculated one from the Alexandria database"}, "values": {"conductivity_W_per_m_K": null}, "ground_state": {"method": "r²SCAN", "program": "our DFT code", "energy_above_hull_meV_per_atom": 19, "magnetic_order": "none"}, "notes_on_the_results": {"notes": ["No conductivity was calculated, since the Boltzmann equation needs every phonon to be real.", "There are imaginary modes at 2 of the 4 wavevectors that were calculated. The lowest calculated mode is 45i cm⁻¹ at A. It has 57% of its kinetic energy on Ba and 39% on O, and moves the atoms mostly perpendicular to c. So the crystal would distort at 0 K, unless zero-point motion prevents it. Heat can make such a structure stable, which harmonic phonons can't show."]}, "run_times": {"this_property": ["Our DFT code, r²SCAN single point, 13 runs (12 atoms, 4×4×4 k-mesh): 9 to 15 s each on 4 vCPUs (AMD EPYC), summing to 2.9 min.", "Our DFT code, r²SCAN single point, 29 runs (24 atoms, 32 k-points): 7 to 13 s each on 16 vCPUs (AMD EPYC), summing to 4.5 min.", "Our DFT code, r²SCAN DFPT permittivity and Born charges with their ground state (12 atoms, 4×4×4 k-mesh, further k-points of its own for the field's response): 11 s on 16 vCPUs (AMD EPYC).", "phonopy, phonon spectrum and thermal properties from given force constants (12 atoms): 4 s on 4 vCPUs (AMD EPYC).", "phonopy, phonon density of states from given force constants (12 atoms): 3 s on 4 vCPUs (AMD EPYC).", "Together these used 88 vCPU-minutes."]}}